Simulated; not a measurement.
{"formula": "YPO4", "space_group": "I4_1/amd", "property": "point defect", "of": {"defect": "Mg on Y's site"}, "method": {"name": "HSE06 supercell at one k-point, with the atoms held where r²SCAN left them after a search in PBEsol, and corrected for its size", "program": "VASP 6.6.1, with our DFT code for the band gap and the permittivities, and pydefect 0.10.1 for the correction", "known_error": "Only two deep acceptors' levels were checked, which were 0.06 and 0.13 eV deeper than measured; it binds localised holes less deeply than our study in r²SCAN, by up to 2 eV in the widest gaps."}, "notes": ["Charges from +1 to −1 were calculated, in a supercell of 72 atoms whose images lie 9.8 Å apart. There, at one mean-value k-point, away from Γ, VASP relaxed eight defect structures with PBEsol, and then, with r²SCAN, the best at each charge that the defect held. A relaxation stops, often at its first step in the second functional, once it is predicted to gain under 4 meV more in the first or 8 meV in the second, and that gain is counted. One that runs out of steps may have up to 50 meV left. The size correction (after Kumagai and Oba) uses a static permittivity of 8.2 to 9.3 by axis.", "Only the nearest neighbours are listed, so longer bonds may be left out.", "The remaining notes are on the crystal's structure and ground state.", "The gap in r²SCAN is typically 20 to 30% too narrow, by our tests."], "caution": "Some of these results are doubtful; see the notes after them.", "structure": {"origin_choice": 2, "cell": {"a": 6.904, "c": 6.026}, "sites": [["Y", "4a", 0, 0.75, 0.125], ["P", "4b", 0, 0.25, 0.375], ["O", "16h", 0, 0.0754, 0.2157]], "relaxed_in": "r²SCAN", "starting_structure": "a measured one from the Crystallography Open Database"}, "values": {"host_band_gap_eV": 7.82, "stable_charges": [0, -1], "further_charges_may_be_stable": true, "transition_levels": [{"charges": "0/-1", "above_valence_band_eV": null, "below_conduction_band_eV": null}]}, "ground_state": {"method": "r²SCAN", "program": "our DFT code", "energy_above_hull_meV_per_atom": 0, "magnetic_order": "none"}, "notes_on_the_results": {"notes": ["VASP then ran HSE06 on two of the defect's structures and on the perfect cell, with the atoms held. Those are the states that were stable in r²SCAN or might become so, and the hybrid hasn't tested any other charge. The valence-band top is the perfect cell's highest level, moved by r²SCAN's step from its k-point to the true top, and the gap of 7.8 eV is HSE06's by our DFT code.", "As the Fermi level rises through the gap, the defect's charge goes from 0 to −1. (0/−1) isn't settled: at a charge of 0, the study in r²SCAN, with self-interaction taken out, traps its hole, and the hybrid binds it less than that study does, and by under 0.6 eV if at all, on a structure from that study. It isn't known whether the defect can turn positive.", "Counting from the valence-band top, the study from r²SCAN's energies, in the same gap, has (0/−1) at 1.36 eV. That study's energy at a charge of 0 isn't plain r²SCAN's, whose self-interaction tends to spread a carrier. The trapped hole's energy is taken from its orbital, as calculated in the same structure without that carrier.", "At a charge of −1, it has 8 O at 2.25 to 2.39 Å, where Y had 8 O at 2.31 to 2.38 Å.", "With self-interaction taken out, the study in r²SCAN traps a hole 1.36 eV from the valence-band top, at a charge of 0. Methods can differ by half an eV or more on such a carrier, even on one structure.", "These further numbers aren't settled. A state at a charge of 0 isn't counted, since a carrier is bound less than in r²SCAN with its self-interaction taken out. If it is counted, then by HSE06's own states, at 0 and −1, (0/−1) lies 0.58 eV above the valence-band top.", "No starting structure put a second hole into the first one's distortion, so a state with two may lie lower than any here, which would deepen its level or add one.", "HSE06 often makes so wide a gap too narrow, by a few tenths of an eV or, in the widest, by over 2 eV, so levels may lie further from one edge or both than is given, and one just inside the true gap may be missed.", "The remaining notes are on the crystal's structure and ground state.", "Learned potentials relaxed some other structures of this formula and put them higher, and DFT didn't calculate them, so one may still be lower."]}, "run_times": {"this_property": ["Our DFT code, r²SCAN single point (12 atoms, 4×4×4 k-mesh): 6 s on 4 vCPUs (AMD EPYC).", "Our DFT code, HSE06 single point with band energies (12 atoms, 32 k-points, bands at 3 k-points): 19 s on 16 vCPUs (AMD EPYC).", "Our DFT code, r²SCAN single point with band energies (12 atoms, 5×5×5 k-mesh, bands at 4 k-points): 7 s on 4 vCPUs (AMD EPYC).", "Our DFT code, r²SCAN DFPT Γ-point phonons, permittivity and Born charges with their ground state (12 atoms, 4×4×4 k-mesh, further k-points of its own for the field's response): 24 s on 16 vCPUs (Intel Xeon).", "pydefect, finite-size charge corrections, 15 runs: 2 to 4 s each on 4 vCPUs (AMD EPYC), summing to 37 s.", "Its runs, timed or not, include those on the perfect crystal, and the semilocal search for the defect's structures."]}}